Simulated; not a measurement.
{"formula": "Sr2NdTaO6", "space_group": "P2_1/c", "property": "point defect", "of": {"defect": "Nd on Sr's site"}, "method": {"name": "DD-RSH-CAM supercell at one k-point, with the atoms held where r²SCAN left them after a search in PBEsol, and corrected for its size, with the 4f electrons of Nd held in the core, as many as Nd³⁺ has", "program": "VASP 6.6.1, with our DFT code for the band gap and the permittivities, and pydefect 0.10.1 for the correction", "known_error": "This sort of defect wasn't checked systematically, but donors' levels deeper than 0.1 eV were 0.4 eV from measured ones on average, and anion vacancies' 0.2 eV; any level at which the 4f shell of Nd gains or loses an electron is missing, and so is any charge that needs one."}, "notes": ["Charges from +1 to −1 were calculated, in a supercell of 80 atoms whose images lie 11.7 Å apart. There, at one mean-value k-point, away from Γ, VASP relaxed ten defect structures with PBEsol, and then, with r²SCAN, the best at each charge that the defect held. A relaxation stops, often at its first step in the second functional, once it is predicted to gain under 4 meV more in the first or 8 meV in the second, and that gain is counted. One that runs out of steps may have up to 50 meV left. The size correction (after Kumagai and Oba) uses a static permittivity of 27 to 36 by axis.", "Only the nearest neighbours are listed, so longer bonds may be left out.", "The remaining notes are on the crystal's structure and ground state.", "Nd is calculated as trivalent, with its 4f electrons held in the core, so their moment and levels are left out. Its PAW file is pslibrary's, regenerated with an added f projector that was set by agreement with VASP.", "The gap in r²SCAN is usually too narrow, but the 4f levels that are left out, above all Pr's and Tb's, can really lie inside a wide gap, and make the real one narrower still.", "The ground state's values with spin–orbit coupling are our DFT code's without it, plus the changes that VASP finds in r²SCAN, since our DFT code can't add it with our PAW files that hold 4f electrons in the core."], "caution": "Some of these results are doubtful; see the notes after them.", "structure": {"cell": {"a": 5.871, "b": 6.015, "c": 10.203, "beta": 124.82}, "sites": [["Sr", "4e", 0.2604, 0.0443, 0.7487], ["Nd", "2a", 0, 0, 0], ["Ta", "2d", 0.5, 0, 0.5], ["O", "4e", 0.1772, 0.0352, 0.2722], ["O", "4e", 0.2735, 0.6863, 0.0469], ["O", "4e", 0.3732, 0.2729, 0.555]], "relaxed_in": "r²SCAN", "starting_structure": "a measured one from the Crystallography Open Database"}, "values": {"host_band_gap_eV": 6.64, "stable_charges": [1, 0], "further_charges_may_be_stable": true, "transition_levels": [{"charges": "+1/0", "above_valence_band_eV": 6.06, "below_conduction_band_eV": 0.58}]}, "ground_state": {"method": "r²SCAN", "program": "our DFT code", "energy_above_hull_meV_per_atom": 0, "magnetic_order_without_4f_moments": "none"}, "notes_on_the_results": {"notes": ["VASP then ran DD-RSH-CAM on two of the defect's structures and on the perfect cell, with the atoms held. Those are the states that were stable in r²SCAN or might become so, and the hybrid hasn't tested any other charge. The valence-band top is the perfect cell's highest level, moved by r²SCAN's step from its k-point to the true top, and the gap of 6.6 eV is DD-RSH-CAM's by our DFT code. These values leave out spin–orbit coupling, which narrows the ground state's gap by 0.06 eV. The 4f electrons of Nd are held in the core, so any band edge, level or trapping that they would bring is left out. DD-RSH-CAM's share of exact exchange falls from 100% at short range to 24% at long range, which is the inverse of the crystal's electronic permittivity, and is half way between at 0.3 Å. Where a band edge is made of d levels whose shell isn't full, DD-RSH-CAM's gap can be far too wide: by 1 to 3 eV in the monoxides from MnO to NiO (Liu et al., 2020, J. Phys.: Condens. Matter 32, 015502). In our tests it is 0.7 eV too wide in TiO₂, whose shell is empty, and in LiCoO₂, whose cobalt has no moment, it is 6.5 eV where HSE06 gives 4.2.", "As the Fermi level rises through the gap, the defect's charge goes from +1 to 0. (+1/0) lies 6.06 eV above the valence-band top and 0.58 eV below the conduction-band bottom. No negative state was found to be stable in the gap (but no starting structure put a second electron into the first one's distortion).", "Counting from the valence-band top, the study from r²SCAN's energies, in HSE06's gap of 5.3 eV, has (+1/0) at 4.91 eV. That puts (+1/0) 0.36 eV below HSE06's conduction-band bottom. That study's energy at a charge of 0 isn't plain r²SCAN's, whose self-interaction tends to spread a carrier. The trapped electron's energy is taken from its orbital, as calculated in the same structure without that carrier.", "At a charge of +1, it has 8 O at 2.38 to 2.93 Å, where Sr had 8 O at 2.50 to 3.01 Å. At a charge of 0, with one unpaired electron and 82% of the atoms' spin on one Ta, it has 8 O at 2.38 to 3.00 Å, where Sr had 8 O at 2.50 to 3.01 Å.", "With self-interaction taken out, the study in r²SCAN traps an electron 0.36 eV from the conduction-band bottom, at a charge of 0. Methods can differ by half an eV or more on such a carrier, even on one structure.", "At a charge of −1 the extra electrons spread widely from each of the search's usual starting structures that settled in PBEsol, whose conduction band lies too low. So four distorted starting structures were relaxed again at a k-point where that band lies 0.18 eV higher. None gave a settled structure with those electrons localised in the gap. A DX centre isn't ruled out."]}, "run_times": {"this_property": ["Our DFT code, r²SCAN DFPT permittivity and Born charges with their ground state (20 atoms, 36 k-points, 144-point k-mesh for the field's response in a reduced basis): 2.5 min on 16 vCPUs (AMD EPYC).", "Our DFT code, RPA@r²SCAN dielectric matrix at one q-point with its ground state (20 atoms, 2 k-points, 1,234 empty bands, 150 eV screening cutoff): 32 s on 16 vCPUs (Intel Xeon).", "Our DFT code, DD-RSH-CAM single point (20 atoms, 24 k-points): 75 s on 16 vCPUs (Intel Xeon).", "Our DFT code, DD-RSH-CAM's screened stand-in single point with band energies (20 atoms, 24 k-points, bands at 4 k-points): 92 s on 16 vCPUs (AMD EPYC).", "Our DFT code, r²SCAN single point (20 atoms, 36 k-points): 9 s on 4 vCPUs (Intel Xeon 6975P-C).", "Our DFT code, HSE06 single point with band energies (20 atoms, 24 k-points, bands at 4 k-points): 97 s on 16 vCPUs (AMD EPYC).", "Our DFT code, r²SCAN single point with band energies (20 atoms, 64 k-points, bands at 4 k-points): 29 s on 4 vCPUs (AMD EPYC).", "Our DFT code, r²SCAN DFPT Γ-point phonons, permittivity and Born charges with their ground state (20 atoms, 36 k-points, 144-point k-mesh for the field's response in a reduced basis): 9.6 min on 16 vCPUs (AMD EPYC).", "pydefect, finite-size charge corrections, 16 runs: 2 to 3 s each on 4 vCPUs (AMD EPYC), summing to 36 s.", "Its runs, timed or not, include those on the perfect crystal, and the semilocal search for the defect's structures."]}}